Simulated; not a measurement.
{"formula": "Ca2LaInO", "space_group": "P4/mmm", "property": "Bader charges", "method": {"name": "r²SCAN, with Bader's analysis of the density", "program": "our DFT code", "known_error": "In our tests on over 100 crystals, our DFT code's and VASP's mean charges of an element differed by 0.01 e in the median, and by about 0.3 e at most, in perchlorates, where our DFT code's match a calculation with all the electrons."}, "notes": ["A Bader charge is not an oxidation state: in a salt it's usually smaller, and in an alloy it also counts how the atoms share the space.", "Our own script averages the atoms' charges, and gives any maximum of the density on a bond between two like atoms of a non-metal or metalloid to those atoms.", "Electrons between the atoms, as in an electride, count as an atom's unless the density has a maximum there."], "caution": "The crystal's structure or ground state is in some doubt; see the notes after the results.", "values": {"mean_charges_e": {"Ca": 1.31, "La": 1.3, "In": -2.4, "O": -1.53}, "mean_basin_volumes_Å3": {"Ca": 15.2, "La": 25.4, "In": 50.2, "O": 15.4}}, "structure": {"cell": {"a": 4.887, "c": 5.078}, "sites": [["Ca", "2e", 0, 0.5, 0.5], ["La", "1a", 0, 0, 0], ["In", "1c", 0.5, 0.5, 0], ["O", "1b", 0, 0, 0.5]], "relaxed_in": "r²SCAN", "starting_structure": "a calculated one from the Alexandria database"}, "ground_state": {"method": "r²SCAN", "program": "our DFT code", "energy_above_hull_meV_per_atom": 23, "magnetic_order": "none"}, "notes_on_the_results": {"notes": ["The remaining notes are on the crystal's structure and ground state.", "The ground state's bands, in r²SCAN, touch or overlap only slightly, and that functional can close a real gap."]}, "run_times": {"this_property": ["Our DFT code, r²SCAN single point with Bader charges (5 atoms, 686 k-points): 12 s on 4 vCPUs (AMD EPYC)."]}}